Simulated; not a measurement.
{"formula": "CdSe", "space_group": "P6_3mc", "property": "point defect", "of": {"defect": "Gd on Cd's site", "site": ["Cd", "2a", 0, 0, 0]}, "method": {"name": "HSE06 supercell at one k-point, with the atoms held where r²SCAN+rVV10 left them after a search in PBEsol, and corrected for its size, with the 4f electrons of Gd held in the core, as many as Gd³⁺ has", "program": "VASP 6.6.1, with our DFT code for the band gap and the permittivities, and pydefect 0.10.1 for the correction", "known_error": "This sort of defect wasn't checked systematically, but donors' levels deeper than 0.1 eV were 0.3 eV from measured ones on average, and anion vacancies' 0.5 eV; any level at which the 4f shell of Gd gains or loses an electron is missing, and so is any charge that needs one."}, "notes": ["Only the nearest neighbours are listed, so longer bonds may be left out.", "A shallow level's depth isn't the hybrid's own, since the model takes its mass and permittivity from the study in r²SCAN.", "The remaining notes are on the crystal's structure and ground state.", "A crystal with this formula and space group has been made, but this one began from another, predicted structure, and needn't have the same arrangement of atoms."], "caution": "Some of these results are doubtful; see the notes after them.", "structure": {"cell": {"a": 4.316, "c": 14.081}, "sites": [["Cd", "2a", 0, 0, 0], ["Cd", "2b", "1/3", "2/3", 0.2501], ["Se", "2a", 0, 0, 0.1877], ["Se", "2b", "1/3", "2/3", 0.4379]], "relaxed_in": "r²SCAN+rVV10", "starting_structure": "a calculated one from the Open Quantum Materials Database"}, "values": {"host_band_gap_eV": 1.55, "stable_charges": [1, 0], "transition_levels": [{"charges": "+1/0", "above_valence_band_eV": 1.54, "below_conduction_band_eV": 0.02, "kind": "shallow donor"}]}, "ground_state": {"method": "r²SCAN+rVV10", "program": "our DFT code", "energy_above_hull_meV_per_atom": 0, "magnetic_order": "none"}, "notes_on_the_results": {"notes": ["Charges from +1 to −1 were calculated, in a supercell of 56 atoms whose images lie 11.4 Å apart. There, at one mean-value k-point, away from Γ, VASP relaxed nine defect structures with PBEsol, and then, with r²SCAN+rVV10, the best at each charge that the defect held. A relaxation stops, often at its first step in the second functional, once it is predicted to gain under 4 meV more in the first or 8 meV in the second, and that gain is counted. One that runs out of steps may have up to 50 meV left. The size correction (after Kumagai and Oba) uses a static permittivity of 9.7 to 9.9 by axis. Of two sites it is on the one that is lowest at a charge of +1, by 0.01 eV in PBEsol. Its other charges were started only there, and on another site its levels may differ.", "VASP then ran HSE06 on two of the defect's structures and on the perfect cell, with the atoms held. Those are the states that were stable in r²SCAN or might become so, and the hybrid hasn't tested any other charge. The valence-band top is the perfect cell's highest level, moved by r²SCAN's step from its k-point to the true top, and the gap of 1.6 eV is HSE06's by our DFT code.", "As the Fermi level rises through the gap, the defect's charge goes from +1 to 0. (+1/0) is shallow: no deeper state of its electron was found, and a hydrogen-like model with a calculated band mass of 0.11 free-electron masses binds it by roughly 0.016 eV. No negative state was found to be stable in the gap.", "Counting from the valence-band top, the study from r²SCAN+rVV10's energies, in the same gap, has (+1/0) shallow, about 0.016 eV from the conduction-band bottom by a hydrogen-like model.", "At a charge of +1, it has 4 Se at 2.74 Å, where Cd had 4 Se at 2.64 Å.", "In HSE06 some of the charge is in a band at a charge of 0, so that state is left out.", "The 4f electrons of Gd are held in the core, so any band edge, level or trapping that they would bring is left out. At a charge of −1 the extra electrons spread widely from each of the search's usual starting structures that settled in PBEsol, whose conduction band lies too low. So three distorted starting structures were relaxed again at a k-point where that band lies 0.90 eV higher. The lowest structure that kept those electrons localised was relaxed in r²SCAN+rVV10 at the usual k-point, but gave no such state there. A DX centre isn't ruled out.", "These further numbers aren't settled. A state at a charge of 0 isn't counted, since some of the charge is in a band. If it is counted, then by HSE06's own states, at +1 and 0, (+1/0) lies 0.82 eV inside the conduction band. The energy of so spread an electron depends on the cell. At its one k-point, the perfect crystal's lowest empty level lies 1.07 eV above the conduction-band bottom, and the electron gains up to 0.08 eV by exchange with itself.", "The remaining notes are on the crystal's structure and ground state.", "At its size, the gap in r²SCAN+rVV10 is typically 20 to 40% too narrow, by our tests, and can be under half the real one."]}, "run_times": {"this_property": ["Our DFT code, r²SCAN single point, 2 runs (8 atoms): 8 s (54 k-points) and 14 s (243 k-points) on 4 vCPUs (AMD EPYC).", "Our DFT code, r²SCAN single point with band energies, 3 runs (8 atoms): from 9 s (54 k-points, bands at 3 k-points) to 13 s (54 k-points, bands at 46 k-points) on 4 vCPUs (AMD EPYC), summing to 34 s.", "Our DFT code, HSE06 single point (8 atoms, 98 k-points): 45 s on 16 vCPUs (AMD EPYC).", "Our DFT code, r²SCAN DFPT Γ-point phonons, permittivity and Born charges with their ground state (8 atoms, 147 k-points, 400-point k-mesh for the density and further k-points of its own for the field's response): 86 s on 16 vCPUs (AMD EPYC).", "pydefect, finite-size charge corrections, 10 runs: 2 s each on 4 vCPUs, summing to 20 s.", "Its runs, timed or not, include those on the perfect crystal, and the semilocal search for the defect's structures."]}}